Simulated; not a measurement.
{"formula": "Zr3Ni2", "space_group": "P4/mbm", "property": "orbital make-up of the electronic states", "method": {"name": "r²SCAN, with Löwdin's projections of the states", "program": "our DFT code", "known_error": "In our tests on 61 crystals, our DFT code and VASP agreed within 0.05 eV on a centre and 1 point on a share nine times in ten, but another choice of orbitals often changes a share by 10 to 60% of itself, and typically moves a centre by 0.1 eV, or by 0.3 for an early metal's d and 0.7 for a metal's p."}, "notes": ["Our DFT code projects the states on free atoms' orbitals, made orthogonal by Löwdin's method, and our own script averages over energy, so counts and shares are approximate.", "A shell's centre is the mean energy of the middle 80% of its filled states, over all its element's atoms, and its marks are the means around their 10% and 90% points. Its count includes its share of the bonds, so a formally empty shell has one too.", "Energies are from the Fermi level, and states are counted down to −12 eV, or −17 for Zr 4d. A shell may have gaps between its marks, so its centre is a mean and needn't be a level. Weight in a distant band can pull a mark far out, and the centre too.", "Densities of states are of both spins, and are converged to about 5%, except beside narrow peaks and in dips. Those at the Fermi level are averaged over about 0.1 eV, so beside a steep edge they take in its tail.", "The rest of the states lies in shells that aren't named, such as most elements' outer s, or in no orbital, as between the atoms. Most metals' empty p shells aren't projected on, so their neighbours' counts and shares take in part of that weight."], "values": {"filled_shells": {"Zr 4d": {"electrons_per_atom": 3.1, "centre_eV": -1.94, "lower_mark_eV": -3.8, "upper_mark_eV": -0.3}, "Ni 3d": {"electrons_per_atom": 8.8, "centre_eV": -2.32, "lower_mark_eV": -3.3, "upper_mark_eV": -1.3}}, "states_at_the_fermi_level_per_eV_per_atom": 0.96, "mean_states_per_eV_per_atom_in_ranges_from_the_fermi_level": {"−1.5 to 0 eV": 0.96, "−0.3 to 0 eV": 0.87, "0 to 0.3 eV": 1.0, "0 to 1.5 eV": 1.12}, "shares_at_the_fermi_level_percent": {"Zr 4d": 65, "Ni 3d": 16, "the rest": 19}, "states_at_the_fermi_level_per_eV_per_atom_of_its_element": {"Zr 4d": 1.04, "Ni 3d": 0.38}}, "structure": {"cell": {"a": 7.334, "c": 3.301}, "sites": [["Zr", "2a", 0, 0, 0], ["Zr", "4h", 0.1661, 0.6661, 0.5], ["Ni", "4g", 0.3762, 0.8762, 0]], "relaxed_in": "r²SCAN", "starting_structure": "a calculated one from the Open Quantum Materials Database"}, "ground_state": {"method": "r²SCAN", "program": "our DFT code", "energy_above_hull_meV_per_atom": 57, "magnetic_order": "none"}, "notes_on_the_results": {"notes": ["Within 1.5 eV of the Fermi level the density of states, per eV and atom and averaged over about 0.1 eV, is highest (1.44) at +0.80 eV. It stays above half of that from −1.13 to +1.43 eV. Within 1.5 eV of the Fermi level it is lowest (0.61) at the upper end of that range."]}, "run_times": {"this_property": ["Our DFT code, r²SCAN single point with density of states (10 atoms, 275 k-points, 1,620-point k-mesh for the density of states): 16 s on 16 vCPUs (AMD EPYC)."]}}